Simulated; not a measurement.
{"formula": "ZrSi2", "space_group": "P6_222", "property": "relaxed structure and formation energy", "method": {"name": "r²SCAN", "program": "dft", "known_error": "On alloys and other crystals with few anions or none in our tests, it missed measured formation enthalpies by 0.05 eV per atom and volumes by 1.5% on average. Its competing phases and elements may have used any of our builds. Put on one zero, their energies agreed within 0.13 meV per atom in nine of ten, but about one magnetic run in fifty ended in another state."}, "notes": ["A learned potential took the relaxation's first steps, and DFT finished it. No distortion of lower symmetry was looked for, except any that an order of spins or orbitals brings, so the crystal may be unstable against one.", "The hull is built from a list of measured and predicted phases of these elements, in the same method. Most of those were relaxed by a learned potential and then loosely by DFT, which in a few left the potential's cell as it was.", "In our tests the cohesive energies of 22 transition metals missed by 0.4 eV per atom on average, and a compound carries its elements' errors in proportion.", "The states at the Fermi level are averaged over about 0.1 eV.", "The formation energy is relative to ω-Zr (lower in r²SCAN than its usual form) and diamond Si."], "structure": {"cell": {"a": 5.003, "c": 6.902}, "sites": [["Zr", "3c", 0.5, 0, 0], ["Si", "6i", 0.1567, 0.3134, 0]], "relaxed_in": "r²SCAN", "before_relaxation": {"source": "a calculated one from the Alexandria database", "space_group": "P6_222", "cell": {"a": 5.015, "c": 6.914}, "sites": [["Zr", "3c", 0.5, 0, 0], ["Si", "6i", 0.1585, 0.317, 0]]}}, "values": {"formation_energy_eV_per_atom": -0.489, "energy_above_hull_meV_per_atom": 169, "cohesive_energy_eV_per_atom": 5.5, "band_gap_eV": 0.0, "states_at_fermi_level_per_eV_per_atom": 0.4, "unenhanced_sommerfeld_coefficient_mJ_per_K2_per_mol_of_atoms": 0.93, "density_g_per_cm3": 4.91, "volume_Å3_per_atom": 16.62, "magnetic_order": "none", "dimensions_of_bonding": 3, "is_polar": false, "nearest_neighbours_Å": {"Si–Si": 2.67, "Zr–Si": 2.74}, "neighbours": {"Zr": "10 Si (4 at 2.74, 4 at 2.85 and 2 at 2.97 Å) and 4 Zr at 3.40 Å", "Si": "5 Si (2 at 2.67, 1 at 2.72 and 2 at 2.98 Å) and 5 Zr (2 at 2.74, 2 at 2.85 and 1 at 2.97 Å)"}, "lowest_mixture_of_other_formulas": [{"formula": "ZrSi", "space_group": "Cmcm", "share_of_atoms": 0.667, "formation_energy_eV_per_atom": -0.98, "structure_is_from": "the Materials Project"}, {"formula": "Si", "share_of_atoms": 0.333}], "energy_above_that_mixture_meV_per_atom": 165}, "measured": ["Measured on ZrSi2 (Cmcm): band gap 0 eV (metallic, no gap).", "Measured on ZrSi2 (phase not stated): band gap 0 eV (metallic, no gap).", "Measured on ZrSi2 (orthorhombic, Cmcm): density 4.88 g/cm³ (theoretical density).", "Measured on ZrSi2 (orthorhombic, Cmcm): density 4880 kg/m³, or 4.88 g/cm³.", "Measured on ZrSi2 (Cmcm): formation enthalpy -159 kJ/mol (298 K).", "Measured on ZrSi2 (C49, Cmcm): formation enthalpy -159 kJ/mol (298 K).", "Measured on ZrSi2 (Cmcm): volume 16.71 Å³/atom (diffraction).", "Measured on ZrSi2 (Cmcm): volume 16.79 Å³/atom (diffraction)."], "notes_on_the_results": {"notes": ["The crystal lies 169 meV per atom above another structure of this formula, a measured one (COD 1532424) in space group Cmcm. That structure has a formation energy of −0.658 eV per atom and 16.8 Å³ per atom, and is listed with 6 atoms in its primitive cell. On its own mesh of k-points, that structure's gap is zero in r²SCAN.", "No lower state came from starting with parallel spins."]}, "run_times": {"relaxation_and_ground_state": ["The learned potential PET-MAD, first guess at the structure, which DFT may not use (9 atoms): 13 s on 4 vCPUs (AMD EPYC).", "r²SCAN single point, 5 runs (9 atoms): from 5 s (245 k-points, spin-polarised, light settings) to 13 s (700 k-points) on 4 vCPUs (AMD EPYC), summing to 41 s.", "r²SCAN relaxation (9 atoms, 384 k-points, 7 steps): 17 s on 4 vCPUs (AMD EPYC).", "r²SCAN single point with band energies (9 atoms, 384 k-points, bands at 146 k-points): 7 s on 16 vCPUs (AMD EPYC).", "Together these used 6.6 vCPU-minutes."]}}